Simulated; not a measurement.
{"subject": "Diffusion of one Co adatom on bare RuO₂(110)", "series": ["Adatoms on bare RuO₂(110), in which the adatom changes", "Co adatoms on bare faces of compounds and semiconductors, in which the substrate changes"], "substrate": "The cell has Ru₃₆O₇₂ and one adatom, in 11.25 × 11.25 Å at 112°, and is 24.3 Å high. The slab was cut from the bulk crystal, with 3 trilayers. The lowest is held at the bulk's places. Its lattice constants are r²SCAN+rVV10's. This slab's lowest state is magnetic in r²SCAN+rVV10, and more weakly so in RPBE, which wasn't checked against a measurement. In rev-vdW-DF2 the slab's moments of over 0.3 μB are all parallel. The clean slab was relaxed in each semilocal method, also from one random shake, which found nothing lower by over 0.02 eV.", "method": {"rev-vdW-DF2": "Plane-wave PAW in the DFT code, with a cutoff of 510 eV (the middle of a smooth one), 3 × 3 k-points centred on Γ, Gaussian smearing of 0.15 eV extrapolated to zero, and a dipole correction. Spin is collinear, with a free moment. Each site and saddle is converged to 0.03 eV/Å on DFT's own forces, and each saddle's DFT curvature along its path is negative or nearly zero, unless a doubt says otherwise. Forces had an SCF tolerance of 1e-6 eV an atom, which is looser than the default. Each energy had the default, and the program's search for lower electronic states. In a magnetic slab that search keeps the order of the slab's moments.", "r²SCAN+rVV10": "Converged in the same way in the same cell, with a cutoff of 570 eV. rev-vdW-DF2's points didn't give its barriers, so it had a search of its own, from those paths.", "RPBE": "Converged in the same way in the same cell, with a cutoff of 510 eV. rev-vdW-DF2's points didn't give its barriers, so it had a search of its own, from those paths.", "search": "The learned potential PET-MAD-S v1.6.0 and then PET-OMAD-S v1.0.0, corrected to this case's 111 rev-vdW-DF2 points, proposed the structures. From 11 unlike places it found 5 sites and traced 8 paths between sites. Exchange with the surface's atoms isn't covered. Every energy here is DFT's, but which sites a saddle joins, and the stability of each point in other directions, rest on that corrected potential.", "left_out": "The energies have no zero-point or thermal part, and no spin–orbit coupling. The cell is neutral, and the surface has no defects but those named."}, "known_errors": ["Against 87 measured barriers on flat faces, mostly of metals, r²SCAN+rVV10's median error is 26% (0.08 eV), more often too high than too low, which misses our mark of 20%. Between cases that share an adatom or a substrate and differ by over 0.1 eV, it has the right order in 169 of 186 pairs, with a mean error of 47% of the mean difference. The measurements have errors too, and those of different laboratories sometimes differ severalfold. Only 9 of them aren't on metals (Ge(001), Si(001), TiO2(110), graphene), and there the median error is 31% (0.09 eV), or 26% in PBEsol.", "Against 26 measured adsorption energies of metal atoms, nearly all on metals, r²SCAN+rVV10's median error is 26% (0.53 eV; always guessing the measured median gives 15%), and it binds too strongly in 21. That misses our mark of 10%.", "A harder search from other starts, begun on another potential, was made for 19 random cases of this sort (4 slower ones, on the less symmetric faces above all, had not ended, and may do worse). It changed 1 of 18 barriers by over 0.03 eV (+0.12 eV), and 3 more had a value in only one of the searches. Rearranged structures are only met by chance, and it met one over 0.1 eV below the usual search's lowest in 4 of those cases. In one its lowest site was 0.1 eV (3%) lower.", "Thicker or wider slabs of this sort weren't tried with an adatom."], "meanings": "An adsorption energy is from the clean slab and the free atom, and is negative where the atom binds. A barrier for hopping is the highest saddle on the lowest route that was found from the adatom's lowest site to a copy of it, less that site's energy. A structure counts as rearranged, and not as a site, if an atom of the slab has left its place, or if the adatom lies over 2 Å below where it would touch the slab from above (by covalent radii).", "doubts": ["Some of these results are doubtful; see the notes after them."], "energies_eV": {"barrier for hopping, in the easiest direction": {"r²SCAN+rVV10": 0.476}, "adsorption energy": {"rev-vdW-DF2": -3.713, "r²SCAN+rVV10": -3.712, "RPBE": -2.987}}, "not_found": ["rev-vdW-DF2 has no barrier for hopping in the easiest direction, as it didn't converge on a saddle at the top of the path.", "The barrier for hopping in the easiest direction isn't given in RPBE, as the search probably missed a lower route."], "agreement_between_methods": ["The adsorption energy spans 0.726 eV among these 3 methods, or 21% of their mean size.", "The separate search in r²SCAN+rVV10 found the directions unlike, with a barrier of 1.164 eV in any but the easiest.", "They agree on the sign of each energy that more than one of them gives."], "rates_per_second": {"about": "At 25, 100, 250 and 400 °C, for crossing one copy of that saddle from the site that its barrier counts from, by transition-state theory with no tunnelling or recrossing. The prefactors haven't been checked against measurements, and an error of 0.1 eV in a barrier changes a rate 49-fold at 25 °C and 5.6-fold at 400 °C.", "hopping, in the easiest direction": {"prefactor": "6.2e12, 7.8e12, 1.1e13, 1.4e13 (assumed to be kT/h, so these rates may be tenfold off or more)", "r²SCAN+rVV10": "5.6e4, 2.9e6, 2.8e8, 3.8e9"}}, "sites_and_saddles_in_rev-vdW-DF2": {"lowest site": {"nearest_neighbours_A": "1 O at 1.77, 1 O at 1.78, 1 Ru at 2.30", "height_over_the_clean_slab's_outermost_atom_A": 1.07, "most_displaced_atom_of_the_slab": "O, by 0.27 Å", "adatom's_Bader_charge_e": 0.89, "adatom's_Hirshfeld_moment_muB_along_the_top_layer's": -2.16, "change_in_the_work_function_eV": -0.55, "atoms_around_the_adatom_A": "Co 0.00 0.00 0.00; O -1.31 0.89 -0.80; O 1.30 -0.88 -0.82; Ru 0.00 0.00 -2.30; O -1.09 -1.62 -2.29; O 1.10 1.61 -2.29; Ru -2.56 1.74 -2.17; Ru 2.57 -1.74 -2.17; O 1.30 -0.88 -3.49; O -1.30 0.88 -3.49"}, "other site 1": {"energy_over_the_lowest_site_eV": 0.189, "nearest_neighbours_A": "1 O at 1.81, 1 O at 1.86, 2 Ru at 2.45", "height_over_the_clean_slab's_outermost_atom_A": 0.45, "most_displaced_atom_of_the_slab": "O, by 0.27 Å", "adatom's_Bader_charge_e": 0.77, "adatom's_Hirshfeld_moment_muB_along_the_top_layer's": -1.8, "change_in_the_work_function_eV": -0.35, "atoms_around_the_adatom_A": "Co 0.00 0.00 0.00; O -0.20 -1.79 -0.18; O -0.49 0.73 -1.64; Ru -1.57 -0.98 -1.61; Ru 1.55 0.83 -1.71; O -2.82 -0.04 -0.47; O 2.15 -1.06 -1.64; Ru 1.01 -2.64 -1.55; O 0.89 2.70 -1.58; Ru -1.07 2.62 -1.76; O -0.26 -1.80 -2.88; O 3.48 0.94 -1.57; O -2.65 -2.56 -1.61; O 1.50 0.84 -3.64; O -2.86 -0.06 -2.86"}}, "in_the_other_searches": {"r²SCAN+rVV10": {"lowest site": {"nearest_neighbours_A": "2 O at 1.91, 1 O at 2.09, 1 Ru at 2.34", "size_of_the_adatom's_moment_muB": 2.49}, "saddle of the easiest hop": {"nearest_neighbours_A": "1 O at 1.87, 1 O at 2.02, 1 O at 2.40, 1 Ru at 2.40, 1 Ru at 2.86", "size_of_the_adatom's_moment_muB": 2.28}}, "RPBE": {"lowest site": {"nearest_neighbours_A": "1 O at 1.74, 1 O at 1.81, 1 Ru at 2.32", "size_of_the_adatom's_moment_muB": 2.03}, "saddle of the easiest hop": {"nearest_neighbours_A": "1 O at 1.77", "size_of_the_adatom's_moment_muB": 2.03}}}, "clean_surface": {"work_function_eV": {"rev-vdW-DF2": 5.67, "r²SCAN+rVV10": 5.67, "RPBE": 5.34}, "top_layer's_d_band_centre_from_the_Fermi_level_eV": {"rev-vdW-DF2": {"Ru": -1.2}}, "largest_Hirshfeld_moment_of_an_atom_muB": {"rev-vdW-DF2": 0.47, "r²SCAN+rVV10": 1.47, "RPBE": 0.63}}, "free_atom": {"moment_muB": {"rev-vdW-DF2": 3.0, "r²SCAN+rVV10": 3.0, "RPBE": 3.0}}, "notes_on_the_results": {"doubts": ["The search in RPBE ended with a site or path that DFT hadn't converged and that might change a barrier.", "In RPBE the routes are those of an earlier round of the search. The last round's corrected potential lost one of them, or put its site or top at a point that DFT hadn't converged, within 0.1 eV."]}, "run_times": ["r²SCAN+rVV10 relaxation of a clean slab (108 atoms): 1,003 s on 16 vCPUs (AMD EPYC).", "rev-vdW-DF2 relaxation of a clean slab, 2 runs (108 atoms): 111 to 1,212 s each on 16 vCPUs (AMD EPYC).", "search for sites and paths on the learned potential PET-MAD-S v1.6.0 (109 atoms): 1,993 s on 8 vCPUs (AMD EPYC).", "rev-vdW-DF2 single points that steer the search in the DFT code, 8 runs (109 atoms): 359 to 1,264 s each on 16 vCPUs (AMD EPYC, Intel Xeon, Intel Xeon 6975P-C).", "search for sites and paths on the learned potential PET-OMAD-S v1.0.0, corrected to the DFT points so far, 12 runs (109 atoms): 579 to 5,439 s each on 8 vCPUs (AMD EPYC, Intel Xeon).", "rev-vdW-DF2 points that settle a minimum, and its search for lower states, in the DFT code, 3 runs (109 atoms): 1,239 to 2,110 s each on 16 vCPUs (AMD EPYC, Intel Xeon, Intel Xeon 6975P-C).", "rev-vdW-DF2 points that settle a saddle, and its search for lower states, in the DFT code, 14 runs (109 atoms): 495 to 10,951 s each on 16 vCPUs (AMD EPYC, AMD EPYC 9755, Intel Xeon, Intel Xeon 6975P-C).", "rev-vdW-DF2 single point of a clean slab, with the search for lower states, in the DFT code (108 atoms): 572 s on 16 vCPUs (AMD EPYC).", "rev-vdW-DF2 states of a free atom in the DFT code (1 atoms): 67 s on 8 vCPUs (AMD EPYC).", "r²SCAN+rVV10 single point of a clean slab, with the search for lower states, in the DFT code (108 atoms): 760 s on 16 vCPUs (AMD EPYC).", "r²SCAN+rVV10 states of a free atom in the DFT code (1 atoms): 275 s on 8 vCPUs (AMD EPYC).", "r²SCAN+rVV10 points that settle a minimum, and its search for lower states, in the DFT code (109 atoms): 2,175 s on 32 vCPUs (Intel Xeon 6975P-C).", "search for sites and paths on the learned potential PET-OMat-S v1.0.0, corrected to the DFT points so far, 11 runs (109 atoms): 1,838 to 7,298 s each on 8 vCPUs (AMD EPYC, Intel Xeon).", "r²SCAN+rVV10 single points that steer the search in the DFT code, 6 runs (109 atoms): 659 to 3,313 s each on 16 vCPUs (AMD EPYC 9755, Intel Xeon 6975P-C).", "r²SCAN+rVV10 points that settle a minimum, and its search for lower states, in the DFT code (109 atoms): 2,118 s on 16 vCPUs (AMD EPYC 9755).", "r²SCAN+rVV10 points that settle a saddle, and its search for lower states, in the DFT code, 5 runs (109 atoms): 2,028 to 4,310 s each on 16 vCPUs (AMD EPYC 9755, Intel Xeon 6975P-C, Intel Xeon Platinum 8488C).", "r²SCAN+rVV10 points that settle a saddle, and its search for lower states, in the DFT code, 2 runs (109 atoms): 74 to 282 s each on one H100.", "r²SCAN+rVV10 points that settle a minimum, and its search for lower states, in the DFT code, 3 runs (109 atoms): 67 to 207 s each on one H100.", "RPBE relaxation of a clean slab, 2 runs (108 atoms): 69 to 677 s each on 16 vCPUs (AMD EPYC, Intel Xeon).", "RPBE single point of a clean slab, with the search for lower states, in the DFT code (108 atoms): 372 s on 16 vCPUs (AMD EPYC).", "RPBE states of a free atom in the DFT code (1 atoms): 26 s on 8 vCPUs (AMD EPYC).", "RPBE points that settle a minimum, and its search for lower states, in the DFT code (109 atoms): 3,362 s on 16 vCPUs (AMD EPYC 9755).", "RPBE single points that steer the search in the DFT code, 6 runs (109 atoms): 469 to 1,905 s each on 16 vCPUs (AMD EPYC 9755, Intel Xeon 6975P-C, Intel Xeon Platinum 8488C).", "RPBE points that settle a saddle, and its search for lower states, in the DFT code, 4 runs (109 atoms): 1,427 to 2,622 s each on 16 vCPUs (Intel Xeon 6975P-C, Intel Xeon Platinum 8488C).", "RPBE points that settle a saddle, and its search for lower states, in the DFT code, 18 runs (109 atoms): 57 to 310 s each on one H100.", "RPBE single points that steer the search in the DFT code, 2 runs (109 atoms): 22 to 34 s each on one H100.", "search for sites and paths on the learned potential PET-OMat-S v1.0.0, corrected to the DFT points so far, 7 runs (109 atoms): 4,970 to 9,105 s each on 16 vCPUs (AMD EPYC).", "RPBE points that settle a minimum, and its search for lower states, in the DFT code, 3 runs (109 atoms): 54 to 86 s each on one H100."]}